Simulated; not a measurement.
{"formula": "CeUO5", "space_group": "C2/c", "property": "orbital make-up of the electronic states", "method": {"name": "r²SCAN, with Löwdin's projections of the states", "program": "our DFT code", "known_error": "In our tests on 61 crystals, our DFT code and VASP agreed within 0.05 eV on a centre and 1 point on a share nine times in ten, but another choice of orbitals often changes a share by 10 to 60% of itself, and typically moves a centre by 0.1 eV, or by 0.3 for an early metal's d and 0.7 for a metal's p."}, "notes": ["Our DFT code projects the states on free atoms' orbitals, made orthogonal by Löwdin's method, and our own script averages over energy, so counts and shares are approximate.", "A shell's centre is the mean energy of the middle 80% of its filled states, over all its element's atoms, and its marks are the means around their 10% and 90% points. Its count includes its share of the bonds, so a formally empty shell has one too.", "What a shell has below the lowest energy that is counted, as in the 2s bands of N, O and F, is left out, so its count can be short.", "Energies are from the valence-band top, and states are counted down to −12 eV. A shell may have gaps between its marks, so its centre is a mean and needn't be a level. Weight in a distant band can pull a mark far out, and the centre too.", "In reality the 5f states of U are much changed by spin–orbit coupling and by correlation, which are left out, so their figures are only a rough guide.", "The shares of the highest filled and the lowest empty state are means over any states that are degenerate with them. Those within 0.3 eV can differ, since a flatter band nearby can outweigh that state.", "The rest of the states lies in shells that aren't named, such as most elements' outer s, or in no orbital, as between the atoms. Most metals' empty p shells aren't projected on, so their neighbours' counts and shares take in part of that weight.", "The d shells of Ce and U are wide enough to take in part of the neighbours' states, so their weight in the filled states can be too high.", "These states are calculated without spin–orbit coupling, which would split Ce 4f.", "The remaining notes are on the crystal's structure and ground state.", "Where empty 5f levels set the gap, that in r²SCAN can be far narrower than a hybrid functional's, and we haven't tested it against measurement.", "With spin–orbit coupling a gap in r²SCAN is usually too narrow, so it needn't be nearer the real one than the gap without."], "structure": {"cell": {"a": 9.242, "b": 6.705, "c": 8.06, "beta": 115.82}, "sites": [["Ce", "4e", 0, 0.4642, 0.25], ["U", "4a", 0, 0, 0], ["O", "4e", 0, 0.1136, 0.25], ["O", "8f", 0.0091, 0.3015, 0.9612], ["O", "8f", 0.2402, 0.0187, 0.6249]], "relaxed_in": "r²SCAN", "starting_structure": "a calculated one, made by putting other elements into a structure from the Materials Project or the Crystallography Open Database and relaxing it with the learned potential PET-OMat"}, "values": {"filled_shells": {"Ce 5d": {"electrons_per_atom": 1.3, "centre_eV": -2.77, "lower_mark_eV": -4.0, "upper_mark_eV": -1.1}, "Ce 4f": {"electrons_per_atom": 0.9, "centre_eV": -1.43, "lower_mark_eV": -2.9, "upper_mark_eV": -0.5}, "U 6d": {"electrons_per_atom": 1.6, "centre_eV": -3.2, "lower_mark_eV": -4.1, "upper_mark_eV": -2.1}, "U 5f": {"electrons_per_atom": 2.4, "centre_eV": -1.95, "lower_mark_eV": -3.1, "upper_mark_eV": -0.7}, "O 2p": {"electrons_per_atom": 4.5, "centre_eV": -2.1, "lower_mark_eV": -3.7, "upper_mark_eV": -0.7}}, "shares_within_0.3_eV_of_the_valence_band_top_percent": {"O 2p": 72, "U 5f": 10, "Ce 4f": 7, "Ce 5d": 1, "the rest": 9}, "shares_within_0.3_eV_of_the_conduction_band_bottom_percent": {"Ce 4f": 94, "U 5f": 4, "O 2p": 2}, "shares_of_the_highest_filled_state_percent": {"O 2p": 70, "U 5f": 12, "Ce 4f": 6, "the rest": 11}, "shares_of_the_lowest_empty_state_percent": {"Ce 4f": 87, "U 5f": 12}}, "ground_state": {"method": "r²SCAN", "program": "our DFT code", "energy_above_hull_meV_per_atom": 47, "magnetic_order": "none"}, "run_times": {"this_property": ["Our DFT code, r²SCAN single point with density of states (14 atoms, 100 k-points, 968-point k-mesh for the density of states): 17 s on 16 vCPUs (AMD EPYC)."]}}